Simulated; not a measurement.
{"material": "amorphous La₀.₆Hf₀.₄O₁.₇ on InAlAs₂", "family": "amorphous insulators on silicon, germanium and other cubic channels", "design": {"channel": "InAlAs2", "host": "La", "guest": "Hf", "share": 0.4, "nitrogen": 0}, "what": "one periodic stack of amorphous La₀.₆Hf₀.₄O₁.₇ and InAlAs₂(001), with two interfaces", "formula": "Al24Hf20In24La30As40O97", "method": "A stack is periodic, with two abrupt interfaces on InAlAs₂(001), and has no native oxide, interlayer, hydrogen or fixed charge. Both of the channel's faces end in Al and In. The insulator has just enough extra anions to take the electrons of the faces' cut bonds. The channel is an unstrained, ordered cell of eight atoms, and not a random alloy. The insulator was melted and quenched between the faces by the learned potential PET-MAD, with every mass set to 25 u, under restraints that keep the channel whole, its back bonds free of anions, the anions apart and the film unpolarised. Then r²SCAN relaxed it for up to about eight steps at one k-point, with the channel's inner planes held, and lined up the two sides by the potentials at their atoms. The insulator's edges are medians over 6 cells of the glass alone, which PET-MAD quenched and r²SCAN relaxed. They are from PBE0 with 1/ε∞ of exact exchange, in one snapshot of PET-MAD's zero-point and 300 K vibrations. The channel's edges are HSE06's at r²SCAN's lattice, with the valence edge raised as spin–orbit coupling raises r²SCAN's. The code is our DFT code, but for the channel's lattice and spin–orbit shift and the glass's ε∞, which are VASP's.", "check_against_measurements": {"summary": "This method failed its check, against internal photoemission from one group on 12 channels and photoemission from seven groups on silicon. Between channels, a change in the insulator's conduction edge over the channel's valence edge was 0.68 eV off (root mean square), where 0.5 was allowed and predicting no change gives 0.70. A change of insulator was 0.69 eV off for electrons, against 0.64, and 0.87 for holes, against 0.92. Without silica, both were about twice as far off as predicting no change. Against internal photoemission, the conduction edges of insulators other than silica lay 0.5 eV too low on silicon, on average, and 0.5 eV too high on germanium. Barriers for holes were 0.7 eV too high on average, and Al₂O₃'s and HfO₂'s on silicon 0.9 to 2.3 eV too high. Nine of the alloy channels weren't compared, SiGe among them. The channel's gap, which the barrier for electrons subtracts, is unchecked, as are the density, the permittivity and the bonds.", "properties": {}}, "caveats": ["The potential feels no long-range field, and it sets where the ions near the interface end up, and so the interface's dipole. Melting eight pairs again in r²SCAN moved their mean barriers by up to 0.7 eV, and the standard errors leave that out.", "A stack has a gap if r²SCAN gives it over 0.3 eV at its one k-point. The others are averaged in, and the mean is unsound if they are the majority.", "By our own rule, a cell is partly crystallised if its cations' strongest Bragg peak is over half a perfect crystal's. Glassy ones have 0.15 to 0.4 of it, and some lie between.", "The hybrid's gaps of these glasses can miss those of real films by about 2 eV either way. Silica's is 9.9 eV against a measured 8.9 (Afanas'ev and Stesmans, 2000)."], "this_stack": {"electron_barrier_ev": 2.149, "hole_barrier_ev": 2.159, "r2scan_gap_at_one_k_point_ev": 1.928}, "mean_of_all_stacks": {"electron_barrier_ev": 2.003, "hole_barrier_ev": 2.304, "percent_with_a_gap": 100.0}, "partly_crystallised": false, "strongest_bragg_peak_of_the_cations": 0.247, "mean_atom_of_the_channel_faces": {"bonds_to_insulator_anions": 2.125, "bonds_to_insulator_cations": 0.062, "bonds_along_the_face": 0.0, "share_with_under_four_bonds": 0.0}, "largest_force_left_ev_angstrom": 0.088, "quench_ps": 13.8, "structure_from_learned_potential": {"lattice_angstrom": [[11.771, 0.0, 0.0], [0.0, 11.771, 0.0], [0.0, 0.0, 33.27]], "sites_fractional": [["Al", 0.9773, 0.9913, 0.4433], ["In", 0.2766, 0.2849, 0.4385], ["Al", 0.0383, 0.5052, 0.4433], ["In", 0.238, 0.7282, 0.4417], ["Al", 0.5325, 0.0082, 0.4444], ["In", 0.7462, 0.2243, 0.4415], ["Al", 0.4768, 0.4887, 0.4478], ["In", 0.7793, 0.7959, 0.434], ["As", 0.1234, 0.3781, 0.3934], ["As", 0.3962, 0.1269, 0.4023], ["As", 0.1162, 0.877, 0.4019], ["As", 0.3916, 0.6252, 0.3983], ["As", 0.6188, 0.3765, 0.4033], ["As", 0.8892, 0.1241, 0.394], ["As", 0.6151, 0.8793, 0.3934], ["As", 0.8965, 0.6264, 0.4006], ["Al", 0.0028, 0.2518, 0.3524], ["In", 0.2547, 0.0039, 0.3569], ["Al", 0.0058, 0.754, 0.3543], ["In", 0.2574, 0.5073, 0.3517], ["Al", 0.504, 0.252, 0.3555], ["In", 0.7522, 0.0043, 0.3508], ["Al", 0.5, 0.749, 0.3528], ["In", 0.7526, 0.5013, 0.3553], ["As", 0.1142, 0.125, 0.3096], ["As", 0.3858, 0.375, 0.3096], ["As", 0.1142, 0.625, 0.3096], ["As", 0.3858, 0.875, 0.3096], ["As", 0.6142, 0.125, 0.3096], ["As", 0.8858, 0.375, 0.3096], ["As", 0.6142, 0.625, 0.3096], ["As", 0.8858, 0.875, 0.3096], ["Al", 0.0, 0.0, 0.2653], ["In", 0.25, 0.25, 0.2653], ["Al", 0.0, 0.5, 0.2653], ["In", 0.25, 0.75, 0.2653], ["Al", 0.5, 0.0, 0.2653], ["In", 0.75, 0.25, 0.2653], ["Al", 0.5, 0.5, 0.2653], ["In", 0.75, 0.75, 0.2653], ["As", 0.1142, 0.375, 0.2211], ["As", 0.3858, 0.125, 0.2211], ["As", 0.1142, 0.875, 0.2211], ["As", 0.3858, 0.625, 0.2211], ["As", 0.6142, 0.375, 0.2211], ["As", 0.8858, 0.125, 0.2211], ["As", 0.6142, 0.875, 0.2211], ["As", 0.8858, 0.625, 0.2211], ["Al", 0.0, 0.25, 0.1769], ["In", 0.25, 0.0, 0.1769], ["Al", 0.0, 0.75, 0.1769], ["In", 0.25, 0.5, 0.1769], ["Al", 0.5, 0.25, 0.1769], ["In", 0.75, 0.0, 0.1769], ["Al", 0.5, 0.75, 0.1769], ["In", 0.75, 0.5, 0.1769], ["As", 0.1142, 0.125, 0.1327], ["As", 0.3858, 0.375, 0.1327], ["As", 0.1142, 0.625, 0.1327], ["As", 0.3858, 0.875, 0.1327], ["As", 0.6142, 0.125, 0.1327], ["As", 0.8858, 0.375, 0.1327], ["As", 0.6142, 0.625, 0.1327], ["As", 0.8858, 0.875, 0.1327], ["Al", 0.0042, 0.9934, 0.0878], ["In", 0.251, 0.2522, 0.0886], ["Al", 0.9986, 0.5055, 0.0866], ["In", 0.246, 0.7531, 0.0883], ["Al", 0.5072, 0.9953, 0.0886], ["In", 0.7459, 0.254, 0.089], ["Al", 0.5025, 0.4972, 0.0873], ["In", 0.7532, 0.7481, 0.0857], ["As", 0.1294, 0.3918, 0.0424], ["As", 0.391, 0.1251, 0.0461], ["As", 0.1128, 0.872, 0.0375], ["As", 0.3855, 0.6282, 0.0447], ["As", 0.6235, 0.3805, 0.0394], ["As", 0.8817, 0.1192, 0.048], ["As", 0.6296, 0.8873, 0.0418], ["As", 0.8866, 0.624, 0.0383], ["Al", 0.9967, 0.2546, 0.0121], ["In", 0.287, 0.9705, 0.0024], ["Al", 0.9968, 0.7487, 0.9876], ["In", 0.2272, 0.5607, 0.9939], ["Al", 0.5164, 0.2365, 0.9997], ["In", 0.7462, 0.0447, 0.9906], ["Al", 0.5037, 0.7562, 0.0035], ["In", 0.7875, 0.4656, 0.9897], ["O", 0.2877, 0.2789, 0.5767], ["O", 0.5687, 0.7707, 0.7964], ["O", 0.4192, 0.8599, 0.9791], ["O", 0.4102, 0.9505, 0.8152], ["O", 0.3393, 0.0513, 0.9475], ["La", 0.3287, 0.0446, 0.8772], ["O", 0.6338, 0.5886, 0.8865], ["O", 0.8088, 0.4054, 0.7194], ["O", 0.4048, 0.2274, 0.8058], ["O", 0.8986, 0.9848, 0.5546], ["O", 0.9899, 0.1651, 0.7048], ["Hf", 0.0174, 0.2514, 0.4932], ["O", 0.6118, 0.6138, 0.688], ["Hf", 0.4493, 0.6777, 0.6704], ["O", 0.8244, 0.7396, 0.6035], ["O", 0.1933, 0.0137, 0.5593], ["La", 0.173, 0.8026, 0.7215], ["O", 0.724, 0.7294, 0.4894], ["O", 0.2239, 0.1259, 0.7122], ["La", 0.5385, 0.5474, 0.8236], ["O", 0.0609, 0.4218, 0.6941], ["O", 0.56, 0.9675, 0.7248], ["O", 0.5669, 0.6822, 0.6141], ["Hf", 0.9662, 0.2601, 0.9291], ["Hf", 0.4272, 0.3262, 0.7574], ["O", 0.3056, 0.642, 0.5744], ["La", 0.8806, 0.7757, 0.541], ["O", 0.7449, 0.4754, 0.6314], ["O", 0.0978, 0.6571, 0.9661], ["O", 0.6908, 0.3923, 0.9325], ["O", 0.5704, 0.412, 0.7592], ["O", 0.388, 0.6771, 0.8318], ["O", 0.6241, 0.8828, 0.5578], ["La", 0.6657, 0.2112, 0.8986], ["O", 0.9694, 0.3868, 0.6103], ["Hf", 0.5783, 0.8638, 0.6151], ["La", 0.6714, 0.7842, 0.7365], ["Hf", 0.8505, 0.7416, 0.8215], ["O", 0.0874, 0.172, 0.6247], ["O", 0.8742, 0.6052, 0.8599], ["O", 0.1673, 0.4224, 0.8533], ["Hf", 0.0411, 0.0601, 0.5768], ["La", 0.7813, 0.3299, 0.7848], ["O", 0.7848, 0.8779, 0.7857], ["O", 0.1911, 0.2431, 0.4912], ["O", 0.3113, 0.5656, 0.9379], ["O", 0.2122, 0.4364, 0.6307], ["O", 0.3849, 0.3923, 0.4671], ["La", 0.3289, 0.1442, 0.5352], ["Hf", 0.6587, 0.1002, 0.713], ["O", 0.2916, 0.2312, 0.8908], ["La", 0.6167, 0.9356, 0.8401], ["O", 0.4213, 0.8358, 0.6376], ["O", 0.6951, 0.2187, 0.6676], ["Hf", 0.2214, 0.5052, 0.6868], ["La", 0.607, 0.4088, 0.6855], ["O", 0.4733, 0.9217, 0.4802], ["O", 0.0213, 0.2296, 0.5519], ["O", 0.3112, 0.7118, 0.4977], ["La", 0.4001, 0.0153, 0.686], ["O", 0.4957, 0.2087, 0.7175], ["O", 0.0229, 0.1682, 0.8809], ["O", 0.826, 0.5568, 0.5349], ["O", 0.1116, 0.9635, 0.7875], ["O", 0.5221, 0.0798, 0.8918], ["Hf", 0.1033, 0.059, 0.6739], ["O", 0.9026, 0.3343, 0.9822], ["La", 0.8854, 0.9816, 0.8968], ["La", 0.877, 0.8751, 0.6591], ["O", 0.4702, 0.87, 0.8977], ["La", 0.7175, 0.07, 0.5311], ["La", 0.1052, 0.2892, 0.7429], ["Hf", 0.5131, 0.9757, 0.9421], ["Hf", 0.1118, 0.8285, 0.8275], ["Hf", 0.3215, 0.341, 0.8465], ["O", 0.1451, 0.6023, 0.7299], ["O", 0.0227, 0.9322, 0.7059], ["O", 0.6812, 0.826, 0.6589], ["Hf", 0.1883, 0.6195, 0.5308], ["O", 0.1252, 0.6007, 0.4686], ["O", 0.3599, 0.4497, 0.7977], ["O", 0.6418, 0.0924, 0.4636], ["O", 0.0039, 0.7163, 0.7905], ["O", 0.5709, 0.6718, 0.9677], ["O", 0.2603, 0.6797, 0.665], ["Hf", 0.7282, 0.6432, 0.6418], ["O", 0.9498, 0.2142, 0.7953], ["O", 0.2126, 0.8898, 0.8716], ["O", 0.8469, 0.5593, 0.9381], ["O", 0.7506, 0.074, 0.8581], ["O", 0.4444, 0.43, 0.8735], ["O", 0.791, 0.9947, 0.7053], ["O", 0.8293, 0.1447, 0.9358], ["Hf", 0.5968, 0.1885, 0.6119], ["La", 0.3217, 0.7303, 0.8952], ["La", 0.8243, 0.3894, 0.5692], ["O", 0.1484, 0.4608, 0.5491], ["O", 0.528, 0.1402, 0.5587], ["O", 0.9135, 0.8223, 0.9532], ["La", 0.7526, 0.5374, 0.4767], ["O", 0.6942, 0.3844, 0.8444], ["O", 0.2892, 0.3844, 0.7237], ["La", 0.7348, 0.7355, 0.9325], ["O", 0.2281, 0.9398, 0.6626], ["O", 0.963, 0.4087, 0.4718], ["O", 0.5607, 0.0331, 0.6367], ["O", 0.5582, 0.5652, 0.4815], ["O", 0.9194, 0.3719, 0.8808], ["La", 0.0473, 0.5477, 0.9054], ["O", 0.591, 0.1324, 0.9718], ["O", 0.1456, 0.6733, 0.8606], ["O", 0.7789, 0.6408, 0.7777], ["O", 0.1826, 0.238, 0.8091], ["O", 0.014, 0.4277, 0.7889], ["O", 0.7335, 0.1557, 0.761], ["O", 0.8861, 0.8979, 0.4666], ["O", 0.5239, 0.3354, 0.6223], ["O", 0.2322, 0.7605, 0.7867], ["O", 0.0218, 0.0957, 0.4748], ["La", 0.2254, 0.8098, 0.6083], ["La", 0.933, 0.5693, 0.7391], ["La", 0.3822, 0.4555, 0.5966], ["O", 0.7438, 0.2067, 0.5836], ["La", 0.5036, 0.4913, 0.9393], ["O", 0.8226, 0.2423, 0.4988], ["Hf", 0.1251, 0.3394, 0.5912], ["O", 0.035, 0.9536, 0.6237], ["O", 0.9587, 0.8744, 0.8449], ["O", 0.435, 0.3193, 0.9674], ["O", 0.7524, 0.8184, 0.8686], ["O", 0.1015, 0.3722, 0.9326], ["Hf", 0.4038, 0.8013, 0.7844], ["Hf", 0.7716, 0.4847, 0.8862], ["La", 0.1876, 0.5657, 0.8018], ["La", 0.2481, 0.2576, 0.9568], ["La", 0.8946, 0.3059, 0.6682], ["Hf", 0.0417, 0.2939, 0.8385], ["O", 0.0652, 0.1786, 0.9727], ["O", 0.4074, 0.5133, 0.6651], ["O", 0.847, 0.6869, 0.6865], ["O", 0.0845, 0.7315, 0.5534], ["La", 0.9107, 0.024, 0.7656], ["O", 0.327, 0.9158, 0.7404], ["O", 0.4409, 0.7263, 0.7272], ["La", 0.2741, 0.0679, 0.7799], ["La", 0.5165, 0.7575, 0.5099], ["O", 0.6829, 0.9398, 0.9415]]}, "structure_after_r2scan": {"lattice_angstrom": [[11.771, 0.0, 0.0], [0.0, 11.771, 0.0], [0.0, 0.0, 33.27]], "sites_fractional": [["Al", 0.9778, 0.9703, 0.4525], ["In", 0.2667, 0.2776, 0.4358], ["Al", 0.0243, 0.4932, 0.4472], ["In", 0.223, 0.7166, 0.4413], ["Al", 0.5159, 0.008, 0.445], ["In", 0.7335, 0.2164, 0.4413], ["Al", 0.4555, 0.4859, 0.449], ["In", 0.766, 0.7921, 0.4342], ["As", 0.113, 0.3789, 0.3938], ["As", 0.3893, 0.1244, 0.4002], ["As", 0.1088, 0.8717, 0.4032], ["As", 0.3844, 0.6243, 0.3982], ["As", 0.6091, 0.3726, 0.4042], ["As", 0.8975, 0.1198, 0.4011], ["As", 0.6066, 0.8814, 0.394], ["As", 0.8874, 0.6212, 0.4024], ["Al", 0.9993, 0.2481, 0.3533], ["In", 0.2486, 0.9981, 0.3565], ["Al", 0.9994, 0.7484, 0.3552], ["In", 0.2526, 0.5029, 0.3519], ["Al", 0.4999, 0.2491, 0.3548], ["In", 0.7539, 0.0045, 0.353], ["Al", 0.4975, 0.7471, 0.3528], ["In", 0.7478, 0.4966, 0.3558], ["As", 0.1142, 0.125, 0.3096], ["As", 0.3858, 0.375, 0.3096], ["As", 0.1142, 0.625, 0.3096], ["As", 0.3858, 0.875, 0.3096], ["As", 0.6142, 0.125, 0.3096], ["As", 0.8858, 0.375, 0.3096], ["As", 0.6142, 0.625, 0.3096], ["As", 0.8858, 0.875, 0.3096], ["Al", 0.0, 0.0, 0.2653], ["In", 0.25, 0.25, 0.2653], ["Al", 0.0, 0.5, 0.2653], ["In", 0.25, 0.75, 0.2653], ["Al", 0.5, 0.0, 0.2653], ["In", 0.75, 0.25, 0.2653], ["Al", 0.5, 0.5, 0.2653], ["In", 0.75, 0.75, 0.2653], ["As", 0.1142, 0.375, 0.2211], ["As", 0.3858, 0.125, 0.2211], ["As", 0.1142, 0.875, 0.2211], ["As", 0.3858, 0.625, 0.2211], ["As", 0.6142, 0.375, 0.2211], ["As", 0.8858, 0.125, 0.2211], ["As", 0.6142, 0.875, 0.2211], ["As", 0.8858, 0.625, 0.2211], ["Al", 0.0, 0.25, 0.1769], ["In", 0.25, 0.0, 0.1769], ["Al", 0.0, 0.75, 0.1769], ["In", 0.25, 0.5, 0.1769], ["Al", 0.5, 0.25, 0.1769], ["In", 0.75, 0.0, 0.1769], ["Al", 0.5, 0.75, 0.1769], ["In", 0.75, 0.5, 0.1769], ["As", 0.1142, 0.125, 0.1327], ["As", 0.3858, 0.375, 0.1327], ["As", 0.1142, 0.625, 0.1327], ["As", 0.3858, 0.875, 0.1327], ["As", 0.6142, 0.125, 0.1327], ["As", 0.8858, 0.375, 0.1327], ["As", 0.6142, 0.625, 0.1327], ["As", 0.8858, 0.875, 0.1327], ["Al", 0.0014, 0.995, 0.0873], ["In", 0.2473, 0.2559, 0.0886], ["Al", 0.9965, 0.5065, 0.0864], ["In", 0.2435, 0.7548, 0.0876], ["Al", 0.5053, 0.9966, 0.0885], ["In", 0.745, 0.2543, 0.0886], ["Al", 0.499, 0.4992, 0.0868], ["In", 0.7523, 0.7488, 0.0861], ["As", 0.1237, 0.3915, 0.0423], ["As", 0.3858, 0.1261, 0.0478], ["As", 0.1063, 0.8714, 0.0376], ["As", 0.3789, 0.627, 0.0444], ["As", 0.617, 0.3783, 0.0408], ["As", 0.8755, 0.1168, 0.0476], ["As", 0.6281, 0.8871, 0.0433], ["As", 0.8799, 0.6212, 0.0393], ["Al", 0.9883, 0.2555, 0.0121], ["In", 0.2799, 0.9745, 0.0039], ["Al", 0.9822, 0.7471, 0.9881], ["In", 0.2153, 0.5614, 0.9935], ["Al", 0.5049, 0.2388, 0.0004], ["In", 0.736, 0.0464, 0.9895], ["Al", 0.4998, 0.7576, 0.0047], ["In", 0.7737, 0.4648, 0.9897], ["O", 0.2725, 0.2604, 0.5743], ["O", 0.5446, 0.7758, 0.7938], ["O", 0.4172, 0.8682, 0.9838], ["O", 0.387, 0.9504, 0.8139], ["O", 0.3264, 0.054, 0.9486], ["La", 0.3144, 0.0379, 0.8759], ["O", 0.6119, 0.5844, 0.8856], ["O", 0.7854, 0.4021, 0.7209], ["O", 0.3774, 0.2237, 0.8044], ["O", 0.8693, 0.9725, 0.5576], ["O", 0.9573, 0.1668, 0.6973], ["Hf", 0.009, 0.2219, 0.488], ["O", 0.5836, 0.6161, 0.6885], ["Hf", 0.4193, 0.6752, 0.6688], ["O", 0.8016, 0.7319, 0.6028], ["O", 0.1834, 0.9937, 0.5605], ["La", 0.1466, 0.8015, 0.7198], ["O", 0.6954, 0.7314, 0.4887], ["O", 0.1873, 0.1248, 0.7114], ["La", 0.5172, 0.5432, 0.821], ["O", 0.0291, 0.4263, 0.6913], ["O", 0.5313, 0.9628, 0.724], ["O", 0.5396, 0.6827, 0.6153], ["Hf", 0.9542, 0.2618, 0.929], ["Hf", 0.3963, 0.3211, 0.7558], ["O", 0.2949, 0.6434, 0.574], ["La", 0.8658, 0.7586, 0.5409], ["O", 0.7239, 0.4759, 0.6375], ["O", 0.0832, 0.6554, 0.9669], ["O", 0.6745, 0.3935, 0.9333], ["O", 0.5429, 0.4028, 0.7589], ["O", 0.3688, 0.6742, 0.8288], ["O", 0.5909, 0.8819, 0.5584], ["La", 0.6499, 0.2118, 0.8987], ["O", 0.9538, 0.3802, 0.6028], ["Hf", 0.5488, 0.8654, 0.6159], ["La", 0.6484, 0.7839, 0.7339], ["Hf", 0.8242, 0.7399, 0.8211], ["O", 0.0676, 0.161, 0.6177], ["O", 0.8496, 0.6129, 0.8634], ["O", 0.1437, 0.4197, 0.853], ["Hf", 0.0239, 0.0471, 0.5695], ["La", 0.7451, 0.3186, 0.7825], ["O", 0.7633, 0.8777, 0.7851], ["O", 0.1783, 0.2142, 0.4848], ["O", 0.2982, 0.5714, 0.9384], ["O", 0.1911, 0.4138, 0.6323], ["O", 0.3665, 0.386, 0.4671], ["La", 0.3216, 0.122, 0.5334], ["Hf", 0.6298, 0.0937, 0.71], ["O", 0.2699, 0.2254, 0.8884], ["La", 0.6008, 0.9437, 0.8333], ["O", 0.3934, 0.8387, 0.6381], ["O", 0.6683, 0.2212, 0.6672], ["Hf", 0.1926, 0.5024, 0.6853], ["La", 0.5784, 0.4115, 0.6845], ["O", 0.4493, 0.933, 0.4825], ["O", 0.0102, 0.2244, 0.5464], ["O", 0.294, 0.7114, 0.4976], ["La", 0.3706, 0.018, 0.6856], ["O", 0.4618, 0.2029, 0.7161], ["O", 0.0014, 0.1708, 0.88], ["O", 0.8112, 0.5507, 0.5302], ["O", 0.0788, 0.9586, 0.7864], ["O", 0.5069, 0.0812, 0.8914], ["Hf", 0.0743, 0.0584, 0.67], ["O", 0.8907, 0.3339, 0.9835], ["La", 0.8694, 0.9872, 0.8947], ["La", 0.8523, 0.8756, 0.6542], ["O", 0.4432, 0.8717, 0.8993], ["La", 0.696, 0.0577, 0.5322], ["La", 0.0674, 0.2878, 0.7389], ["Hf", 0.4987, 0.9772, 0.9414], ["Hf", 0.0863, 0.8234, 0.8262], ["Hf", 0.2974, 0.339, 0.8449], ["O", 0.1171, 0.6006, 0.7292], ["O", 0.9944, 0.9313, 0.7024], ["O", 0.6565, 0.8272, 0.6575], ["Hf", 0.1773, 0.6145, 0.5318], ["O", 0.1121, 0.5923, 0.4703], ["O", 0.3377, 0.4471, 0.797], ["O", 0.628, 0.0883, 0.464], ["O", 0.9769, 0.7119, 0.7903], ["O", 0.5645, 0.6723, 0.9687], ["O", 0.2311, 0.6749, 0.6636], ["Hf", 0.7019, 0.6427, 0.6422], ["O", 0.9214, 0.2115, 0.7927], ["O", 0.1891, 0.8889, 0.8692], ["O", 0.8281, 0.5587, 0.9391], ["O", 0.7355, 0.0787, 0.8574], ["O", 0.4205, 0.4265, 0.8729], ["O", 0.7617, 0.989, 0.703], ["O", 0.8156, 0.1453, 0.9376], ["Hf", 0.5808, 0.1916, 0.6113], ["La", 0.3017, 0.7271, 0.8911], ["La", 0.8338, 0.364, 0.553], ["O", 0.1567, 0.4546, 0.551], ["O", 0.5124, 0.1331, 0.5585], ["O", 0.8966, 0.822, 0.955], ["La", 0.7195, 0.544, 0.4747], ["O", 0.6771, 0.3794, 0.8451], ["O", 0.255, 0.3855, 0.7244], ["La", 0.7213, 0.7366, 0.929], ["O", 0.2008, 0.9382, 0.6627], ["O", 0.9592, 0.3895, 0.4763], ["O", 0.5409, 0.0365, 0.6378], ["O", 0.5293, 0.5612, 0.4852], ["O", 0.9025, 0.3754, 0.8825], ["La", 0.0286, 0.5474, 0.9049], ["O", 0.5786, 0.1338, 0.973], ["O", 0.1249, 0.6695, 0.8591], ["O", 0.749, 0.6355, 0.7798], ["O", 0.1544, 0.2413, 0.8057], ["O", 0.9887, 0.427, 0.7891], ["O", 0.6964, 0.1416, 0.7607], ["O", 0.8798, 0.8743, 0.4698], ["O", 0.5035, 0.3362, 0.6195], ["O", 0.208, 0.7589, 0.7856], ["O", 0.0157, 0.0504, 0.4936], ["La", 0.1995, 0.8152, 0.6066], ["La", 0.9042, 0.5683, 0.7385], ["La", 0.3558, 0.4498, 0.595], ["O", 0.7276, 0.2089, 0.5823], ["La", 0.4879, 0.4952, 0.9371], ["O", 0.8158, 0.2186, 0.4978], ["Hf", 0.1131, 0.3232, 0.5897], ["O", 0.0174, 0.9459, 0.6189], ["O", 0.9363, 0.8635, 0.8479], ["O", 0.4218, 0.3247, 0.9699], ["O", 0.7222, 0.8221, 0.8659], ["O", 0.0869, 0.3757, 0.9343], ["Hf", 0.3797, 0.8025, 0.7819], ["Hf", 0.7524, 0.4833, 0.8861], ["La", 0.1651, 0.5614, 0.7988], ["La", 0.2379, 0.2564, 0.9542], ["La", 0.8613, 0.3213, 0.6621], ["Hf", 0.0148, 0.2966, 0.8351], ["O", 0.0547, 0.1792, 0.9725], ["O", 0.3806, 0.5093, 0.6652], ["O", 0.8182, 0.6926, 0.6872], ["O", 0.0665, 0.721, 0.5546], ["La", 0.8837, 0.0221, 0.7608], ["O", 0.2989, 0.9174, 0.7398], ["O", 0.4085, 0.7247, 0.7254], ["La", 0.2399, 0.0658, 0.7794], ["La", 0.49, 0.7599, 0.5108], ["O", 0.6674, 0.9393, 0.9426]]}, "definitions": "The barrier for holes is the channel's valence edge less the insulator's, and that for electrons is the insulator's conduction edge less the channel's. By our own rule, the glass's valence edge passes over one filled level for every 20 anions, which in oxides usually puts it 0.2 to 0.7 eV under the highest, and with nitrogen can put it further. Its conduction edge passes over up to as many empty levels that are spread over fewer than ten atoms.", "run_times": ["r²SCAN and HSE06 on the channel's crystal in our DFT code (8 atoms): 322 s on 16 vCPUs (Intel Xeon).", "melt, quench and vibrations of the glass with PET-MAD, 6 runs (100 atoms): 1,805 to 3,463 s each on 4 vCPUs (AMD EPYC).", "r²SCAN relaxation of the glass in our DFT code, 6 runs (100 atoms): 272 to 474 s each on 16 vCPUs (AMD EPYC, Intel Xeon).", "levels of the glass in our DFT code, once with HSE06 and twice with dielectric-dependent PBE0, 6 runs (100 atoms): 453 to 999 s each on 16 vCPUs (AMD EPYC, Intel Xeon).", "melt and quench of the insulator on the channel with PET-MAD, 10 runs (235 atoms): 519 to 1,931 s each on 16 vCPUs (AMD EPYC, Intel Xeon).", "r²SCAN relaxation of the stack in our DFT code, 10 runs (235 atoms): 306 to 987 s each on 16 vCPUs (AMD EPYC, Intel Xeon)."]}